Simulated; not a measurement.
{"formula": "Ti2Cu3", "space_group": "P4/nmm", "property": "phonon spectrum", "method": {"name": "harmonic phonons by finite displacements in r²SCAN", "program": "Our DFT code for the forces and phonopy 4.13 for the interpolation, with our own scripts for the force constants and sums", "known_error": "In our tests of r²SCAN, 11 of 136 crystals with a measured structure had an imaginary mode, and in 7 crystals whose lowest mode was at 20i to 73i cm⁻¹, VASP's lay within 9 cm⁻¹ of it."}, "notes": ["The force constants are from frozen waves at 12 distinct wavevectors, on a superlattice that is at least 12 Å across.", "The k-mesh stands for a supercell 45 Å across, and not the 48 or more that we aim at in a metal, to keep within our limits on one calculation's memory and time. The softest waves were calculated again with more k-points.", "The electrons are smeared by 0.15 eV, which weakens any anomaly that comes from the Fermi surface.", "The zone's boundary is listed only where a wave doubles the cell.", "The k-points can move a metal's low modes far: in our tests a denser mesh raised one by half in one metal, and made a large imaginary one real in another.", "The spectrum is that of this magnetic state, and weak moments that the real metal lacks could hide an instability.", "The dispersion's lines are in the reciprocal axes of the conventional cell, and run from Γ up to the wave that doubles the primitive cell. A point with * is interpolated, which is least sure for the lowest branches, and can make a real mode imaginary.", "A negative frequency is an imaginary one.", "The remaining notes are on the crystal's structure and ground state.", "r²SCAN can give a metal moments that are too large, or that the real one lacks, and can choose the wrong order."], "caution": "Some of these results are doubtful; see the notes after them.", "values": {"has_imaginary_modes": true, "most_imaginary_frequency_cm-1": -36, "most_imaginary_at": "M", "highest_frequency_cm-1": 322, "optical_frequencies_at_gamma_cm-1": [83, 83, 85, 85, 118, 130, 152, 152, 160, 160, 191, 192, 194, 194, 202, 205, 205, 217, 233, 233, 236, 236, 268, 268, 277, 279, 322], "frequencies_at_zone_boundary_cm-1": {"M": [-36, -36, 62, 62, 85, 85, 155, 155, 164, 164, 169, 169, 169, 169, 180, 180, 194, 194, 241, 241, 251, 251, 261, 261, 275, 275, 283, 283, 292, 292], "A": [-30, -30, 50, 50, 92, 92, 155, 155, 157, 157, 169, 169, 176, 176, 180, 180, 192, 192, 242, 242, 251, 251, 261, 261, 271, 271, 288, 288, 289, 289], "Z": [41, 41, 43, 43, 64, 69, 120, 120, 126, 126, 153, 179, 179, 183, 183, 184, 195, 202, 208, 208, 216, 233, 233, 236, 236, 269, 269, 278, 279, 322], "X": [110, 110, 116, 116, 123, 123, 138, 138, 164, 164, 164, 164, 167, 167, 170, 170, 187, 187, 201, 201, 210, 210, 235, 235, 282, 282, 294, 294, 306, 306], "R": [111, 111, 116, 116, 119, 119, 151, 151, 157, 157, 164, 164, 165, 165, 167, 167, 193, 193, 201, 201, 210, 210, 235, 235, 282, 282, 294, 294, 306, 306]}, "dispersion_cm-1": {"(ζ, 0, 0)": {"ζ = 0": [0, 0, 0, 83, 83, 85, 85, 117, 130, 152, 152, 160, 160, 191, 192, 194, 194, 202, 205, 205, 217, 233, 233, 236, 236, 268, 268, 277, 279, 322], "ζ = 1/4": [79, 80, 94, 106, 109, 118, 121, 121, 122, 158, 161, 162, 165, 178, 184, 187, 187, 191, 203, 221, 222, 225, 228, 252, 265, 268, 280, 280, 296, 309], "ζ = 1/2": [110, 110, 116, 116, 123, 123, 138, 138, 164, 164, 164, 164, 167, 167, 170, 170, 187, 187, 201, 201, 210, 210, 235, 235, 282, 282, 294, 294, 306, 306]}, "(ζ, ζ, 0)": {"ζ = 0": [0, 0, 0, 83, 83, 85, 85, 117, 130, 152, 152, 160, 160, 191, 192, 194, 194, 202, 205, 205, 217, 233, 233, 236, 236, 268, 268, 277, 279, 322], "ζ = 1/4": [18, 78, 96, 116, 123, 128, 128, 138, 139, 140, 150, 150, 166, 167, 181, 190, 196, 197, 206, 226, 239, 256, 260, 261, 266, 273, 275, 284, 284, 297], "ζ = 1/2": [-36, -36, 62, 62, 85, 85, 155, 155, 164, 164, 169, 169, 169, 169, 180, 180, 194, 194, 241, 241, 251, 251, 261, 261, 275, 275, 283, 283, 292, 292]}, "(0, 0, ζ)": {"ζ = 0": [0, 0, 0, 83, 83, 85, 85, 117, 130, 152, 152, 160, 160, 191, 192, 194, 194, 202, 205, 205, 217, 233, 233, 236, 236, 268, 268, 277, 279, 322], "ζ = 1/4*": [21, 21, 34, 63, 63, 97, 104, 104, 140, 140, 145, 170, 170, 187, 190, 190, 194, 202, 207, 207, 216, 233, 233, 236, 236, 268, 268, 277, 279, 322], "ζ = 1/2": [41, 41, 43, 43, 64, 69, 120, 120, 126, 126, 153, 179, 179, 183, 183, 184, 195, 202, 208, 208, 216, 233, 233, 236, 236, 269, 269, 278, 279, 322]}}, "density_of_states": {"bin_width_cm-1": 20, "percent_of_modes": [0, 1, 1, 3, 5, 7, 9, 10, 12, 11, 6, 6, 6, 11, 8, 3, 0], "percent_imaginary": 0.4}, "mean_frequency_cm-1": null, "zero_point_energy_meV_per_atom": null, "vibrational_entropy_J_per_K_mol_atoms": null, "isochoric_heat_capacity_J_per_K_mol_atoms": null}, "structure": {"origin_choice": 2, "cell": {"a": 3.119, "c": 13.921}, "sites": [["Ti", "2c", 0.25, 0.25, 0.0609], ["Ti", "2c", 0.25, 0.25, 0.6459], ["Cu", "2c", 0.25, 0.25, 0.2549], ["Cu", "2c", 0.25, 0.25, 0.4556], ["Cu", "2c", 0.25, 0.25, 0.8357]], "relaxed_in": "r²SCAN", "starting_structure": "a measured one from the Crystallography Open Database"}, "ground_state": {"method": "r²SCAN", "program": "our DFT code", "energy_above_hull_meV_per_atom": 2, "magnetic_order": "antiferromagnetic"}, "notes_on_the_results": {"notes": ["There are imaginary modes at 2 of the 12 wavevectors that were calculated. The lowest calculated mode is 36i cm⁻¹ at M. It has 87% of its kinetic energy on Cu and 13% on Ti, and moves the atoms mostly perpendicular to c. Cu moves furthest. So in r²SCAN the crystal would distort at 0 K, but that functional can invent such a mode in a magnetic metal. In our test it gave a stable ferromagnet (hcp Co) a mode of about 250i cm⁻¹ in two codes, where PBEsol has a real one at 266 cm⁻¹.", "The sums over the modes don't count as values, since they need every mode to be real. With every imaginary mode, which is 0.4% of all, taken as a real one of the same size, the sums over the zone give a mean frequency of 187 cm⁻¹, a zero-point energy of 34.9 meV per atom, and at 298 K an entropy of 30.6 and a heat capacity of 23.1 J/(K·mol of atoms).", "The forces are those of its calculated antiferromagnetic order at 0 K.", "The remaining notes are on the crystal's structure and ground state.", "Learned potentials relaxed some other structures of this formula and put them higher, and DFT didn't calculate them, so one may still be lower."]}, "run_times": {"this_property": ["Our DFT code, r²SCAN single point, 34 runs (spin-polarised): from 19 s (20 atoms, 256 k-points) to 11 min (80 atoms, 64 k-points) on 16 vCPUs (AMD EPYC), summing to 1.8 h.", "Our DFT code, r²SCAN single point, 35 runs (spin-polarised): from 4.6 min to 12 min (both of those: 80 atoms, 64 k-points) on 32 vCPUs, summing to 4.1 h.", "phonopy, phonon spectrum and thermal properties from given force constants (10 atoms): 2 s on 4 vCPUs (AMD EPYC).", "phonopy, phonon density of states from given force constants (10 atoms): 2 s on 4 vCPUs (AMD EPYC).", "phonopy, phonon dispersion from given force constants (10 atoms): 1 s on 4 vCPUs (AMD EPYC).", "Together these used 158 vCPU-hours."]}}